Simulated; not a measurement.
{"formula": "MgZn2F6", "space_group": "P4_2/mnm", "property": "Seebeck coefficient against doping and temperature", "of": {"carriers": "electrons"}, "method": {"name": "Boltzmann equation at a constant relaxation time, on HSE06's bands with spin–orbit coupling, as our own script fitted them to its levels and r²SCAN's", "program": "The DFT code and BoltzTraP2 26.3.1", "known_error": "In our only tests with gaps over 1 eV in r²SCAN, on three oxides and TiCoSb, whose gaps reach 2.2 eV, it fell short of all 14 measured coefficients, typically by a third. Our checks add no k-points between the lines that a note describes, so a value can occasionally be off by several times what they show, above all where many bands cross near an edge, as in a supercell."}, "notes": ["Each mass is that of one parabolic band with as many electrons and the same conductivity or Seebeck coefficient.", "The values without an axis are for grains of all orientations side by side.", "While one sign of carrier conducts, the coefficient depends on how the relaxation time changes with energy, and not on its length. The second set of values has scattering in proportion to the density of states, which in doped crystals missed measurements by more, nearly always falling short, and sometimes had the wrong sign.", "The highest power factor is sought among the dopings of 10¹⁷ to 10²¹ per cm³ that give the coefficient the carriers' own sign, and leave the Fermi level within 0.5 eV of the gap.", "Doping only moves the Fermi level in the static crystal's bands, which is crude at 10²¹ per cm³. Phonon drag and polarons are left out, and whether the crystal can be so doped or so heated isn't calculated.", "The remaining notes are on the crystal's structure and ground state.", "The gap of a halide in r²SCAN is typically 25 to 35% too narrow, by our tests."], "values": {"net_doping_per_cm3": [1e+18, 1e+19, 1e+20, 1e+21], "seebeck_coefficient_microvolt_per_K": {"300 K": [-403, -212, -68, null], "600 K": [-493, -297, -123, null], "900 K": [-546, -349, -165, null]}, "seebeck_coefficient_with_scattering_by_density_of_states_microvolt_per_K": {"300 K": [-358, -172, -45, null], "600 K": [-447, -253, -89, null], "900 K": [-499, -303, -125, null]}, "seebeck_coefficient_by_axis_microvolt_per_K": {"a": {"300 K": [-403, -212, -68, null], "600 K": [-493, -297, -123, null], "900 K": [-546, -349, -165, null]}, "c": {"300 K": [null, null, -68, null], "600 K": [null, null, -123, null], "900 K": [-546, -349, -165, null]}}, "conductivity_over_relaxation_time_1e18_per_ohm_m_s": {"300 K": [0.056, 0.56, 5.5, null], "600 K": [0.055, 0.55, 5.4, null], "900 K": [0.055, 0.54, 5.4, null]}, "conductivity_over_relaxation_time_by_axis_1e18_per_ohm_m_s": {"a": {"300 K": [0.055, 0.55, 5.3, null], "600 K": [0.054, 0.54, 5.3, null], "900 K": [0.053, 0.53, 5.2, null]}, "c": {"300 K": [null, null, 5.8, null], "600 K": [null, null, 5.7, null], "900 K": [0.057, 0.57, 5.6, null]}}, "fermi_level_above_the_conduction_band_bottom_eV": {"300 K": [-0.05, 0.01, 0.15, null], "600 K": [-0.17, -0.04, 0.14, null], "900 K": [-0.3, -0.11, 0.12, null]}, "conductivity_mass_in_electron_masses": {"300 K": [0.5, 0.5, 0.51, null], "600 K": [0.51, 0.51, 0.52, null], "900 K": [0.52, 0.52, 0.53, null]}, "seebeck_mass_in_electron_masses": {"300 K": [0.49, 0.5, 0.5, null], "600 K": [0.5, 0.5, 0.5, null], "900 K": [0.5, 0.5, 0.5, null]}, "highest_power_factor_over_relaxation_time_1e10_W_per_m_K2_s": {"300 K": 3.0, "600 K": 8.2, "900 K": 15}, "doping_at_that_power_factor_per_cm3": {"300 K": 3e+19, "600 K": 9e+19, "900 K": 2e+20}, "seebeck_coefficient_at_that_power_factor_microvolt_per_K": {"300 K": -132, "600 K": -133, "900 K": -134}, "gap_of_these_bands_eV": 6.96}, "structure": {"cell": {"a": 4.677, "c": 9.3}, "sites": [["Mg", "2a", 0, 0, 0], ["Zn", "4e", 0, 0, 0.3336], ["F", "4f", 0.2996, 0.2996, 0], ["F", "8j", 0.3046, 0.3046, 0.3365]], "relaxed_in": "r²SCAN", "starting_structure": "a calculated one from the Alexandria database"}, "ground_state": {"method": "r²SCAN", "program": "dft", "energy_above_hull_meV_per_atom": 2, "magnetic_order": "none"}, "notes_on_the_results": {"notes": ["The bands are r²SCAN's, corrected by a fit to HSE06's own levels at 36 k-points. Near the edges the fit misses a point that is left out of it by about 3 meV, on average.", "The bands have a gap of 6.96 eV, against a gap of 5.17 eV in r²SCAN with spin–orbit coupling.", "Within 0.3 eV of their bottom, the conduction bands have minima at Γ (one valley).", "The sums count the calculated bands' states within 1.2 eV of the band edges, with BoltzTraP2's limit on the Fermi function's argument (fd._FD_XMAX) set to 60. For the second set, our script finds the mean squared velocity at each energy in bins of 0.005 meV, on up to eight randomly shifted k-meshes.", "BoltzTraP2 interpolated the bands from 396 k-points that symmetry leaves distinct, and misses further points near the edges by about 2 meV. The crystal's lattice planes lie up to 9.3 Å apart, so each k-point near a band edge was put on a line of 12 across the zone, at right angles to those planes. As a check, the sums were repeated with lines of half as many, and with a Fourier series that is smoother from one line to the next, each time with other random shifts. That changes the given tables of Seebeck coefficients and conductivities by 5% or less, with a coefficient's size taken as at least 86 μV/K and at most 500. Any that it changes by over 5%, or doesn't give, is null, as is an axis's coefficient wherever its conductivity is. So is any mass or power factor that rests on one, or itself changes by over 10%, or whose best doping isn't settled.", "A Seebeck coefficient is also null where the Fermi level would lie over 0.5 eV beyond the gap, which wasn't calculated."]}, "run_times": {"this_property": ["r²SCAN+SOC single point with band energies, 7 runs (18 atoms, 75 k-points): from 8 s (bands at 6 k-points) to 26 s (bands at 69 k-points) on 16 vCPUs (AMD EPYC), summing to 1.9 min.", "Gaussian-process model of a hybrid's correction to the bands, 3 runs: 2 s each on 4 vCPUs (Intel Xeon), summing to 6 s.", "HSE06+SOC single point with band energies, 2 runs (18 atoms, 18 k-points, light settings): 76 s (bands at 12 k-points) and 1.9 min (bands at 18 k-points) on 16 vCPUs (AMD EPYC).", "r²SCAN+SOC single point with band energies, 3 runs (18 atoms, 75 k-points, bands at 73 k-points): 19 to 25 s each on 16 vCPUs (Intel Xeon), summing to 64 s.", "BoltzTraP2, band interpolation and Boltzmann transport, 3 runs (18 atoms, 13 bands): from 28 s (266 irreducible k-points) to 31 s (396 irreducible k-points) on 4 vCPUs (AMD EPYC), summing to 89 s.", "BoltzTraP2, band interpolation and search for valleys (18 atoms, 13 bands, 183 irreducible k-points): 2 s on 4 vCPUs (AMD EPYC).", "Together these used 1.7 vCPU-hours."]}}